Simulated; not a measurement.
{"formula": "BaPdIn2Sn", "space_group": "I4mm", "property": "surface energy and work function", "of": {"face": "(1 0 1)", "terminations": ["In, with Pd at 0.49 Å beneath it as cut", "Ba, with In at 1.07 Å beneath it as cut"]}, "method": {"name": "r²SCAN on a slab", "program": "dft", "known_error": "In our r²SCAN tests, work functions were 0.2 eV too low on average and up to 0.7 (37 faces of 16 crystals), and five elements' mean surface energies within 21% of measurement; compounds' are untested."}, "notes": ["The surface stress is rough: in our test on one face of a metal, it went from 0.8 to 1.9 N/m with the mesh and the thickness.", "The cut breaks 13.1 Ba–In (3.74 to 3.89 Å), 6.5 Ba–Pd (3.72 Å), 6.5 Ba–Sn (3.56 Å), 6.5 In–In (3.38 Å), 3.3 In–Sn (3.08 Å) and 3.3 Pd–In (2.72 Å) bonds per nm², for the two new faces together.", "The slab's two sides differ, so its energy and stress are their means, and any pair of numbers is in the order of the terminations.", "The slab is bare and stoichiometric. A learned potential (PET-OMat) chose its cut and starting positions, from which r²SCAN relaxed it, with its middle held. A reconstruction may have been missed, and no other thickness was tried.", "The values leave out spin–orbit coupling."], "structure": {"cell": {"a": 4.775, "c": 11.898}, "sites": [["Ba", "2a", 0, 0, 0], ["Pd", "2a", 0, 0, 0.368], ["In", "4b", 0, 0.5, 0.2578], ["Sn", "2a", 0, 0, 0.594]], "relaxed_in": "r²SCAN", "starting_structure": "a calculated one from the Open Quantum Materials Database", "slab": {"atoms": 20, "thickness_A": 17.7, "surface_cell": {"a": 4.77, "b": 6.84, "gamma": 110.4}}}, "values": {"mean_surface_energy_J_per_m2": 0.74, "work_function_eV": [4.17, 2.0], "mean_tensile_surface_stress_averaged_over_directions_N_per_m": 0.6, "outer_atoms_move_out_from_slab_middle_A": [{"In": 0.05}, {"Ba": -0.3}]}, "ground_state": {"method": "r²SCAN", "program": "dft", "energy_above_hull_meV_per_atom": 0, "magnetic_order": "none"}, "notes_on_the_results": {"notes": ["Another cut of this face gives 0.76 J/m², as the mean of its two sides."]}, "run_times": {"this_property": ["The learned potential PET-OMat, first guess at the structure, which DFT may not use (5 atoms): 12 s on 4 vCPUs (AMD EPYC).", "The learned potential PET-OMat, screening and relaxations of candidate slabs, 3 runs (at most 112 atoms): from 32 s (1 face) to 3.5 min (12 faces) on 16 vCPUs (AMD EPYC), summing to 4.7 min.", "r²SCAN relaxation in a fixed cell, 5 runs (cell with vacuum): from 42 s (15 atoms, 64 k-points, 5 steps) to 3.8 min (40 atoms, 24 k-points, 5 steps) on 16 vCPUs (Intel Xeon), summing to 10 min.", "r²SCAN single point, 7 runs: from 25 s (15 atoms, 144 k-points, cell with vacuum) to 3.8 min (40 atoms, 48 k-points, cell with vacuum) on 16 vCPUs (Intel Xeon), summing to 12 min.", "r²SCAN single point, 3 runs (5 atoms): from 98 s (1,584 k-points) to 2.6 min (1,472 k-points) on 4 vCPUs (Intel Xeon), summing to 6.5 min.", "Together these used 7.5 vCPU-hours.", "These runs were for 5 cuts of its faces together."]}}